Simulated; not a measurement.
{"formula": "CaGe2O5", "space_group": "P-1", "property": "point defect", "of": {"defect": "Li on Ca's site"}, "method": {"name": "HSE06 supercell at one k-point, with the atoms held where r²SCAN left them after a search in PBEsol, and corrected for its size", "program": "VASP 6.6.1, with our DFT code for the band gap and the permittivities, and pydefect 0.10.1 for the correction", "known_error": "Only two deep acceptors' levels were checked, which were 0.06 and 0.13 eV deeper than measured; it binds localised holes less deeply than our study in r²SCAN, by up to 2 eV in the widest gaps."}, "notes": ["Charges from +1 to −1 were calculated, in a supercell of 80 atoms whose images lie 9.9 Å apart. There, at one mean-value k-point, away from Γ, VASP relaxed nine defect structures with PBEsol, and then, with r²SCAN, the best at each charge that the defect held. A relaxation stops, often at its first step in the second functional, once it is predicted to gain under 4 meV more in the first or 8 meV in the second, and that gain is counted. One that runs out of steps may have up to 50 meV left. The size correction (after Kumagai and Oba) uses a static permittivity of 10.7 to 12.1 by axis.", "Only the nearest neighbours are listed, so longer bonds may be left out.", "The remaining notes are on the crystal's structure and ground state.", "The gap in r²SCAN is typically 20 to 30% too narrow, by our tests."], "caution": "Some of these results are doubtful; see the notes after them.", "structure": {"cell": {"a": 5.424, "b": 5.536, "c": 6.882, "alpha": 105.19, "beta": 101.96, "gamma": 106.73}, "sites": [["Ca", "2i", 0.3387, 0.6807, 0.2308], ["Ge", "1a", 0, 0, 0], ["Ge", "1b", 0, 0, 0.5], ["Ge", "2i", 0.3113, 0.6807, 0.7421], ["O", "2i", 0.068, 0.9299, 0.2459], ["O", "2i", 0.0787, 0.6851, 0.8849], ["O", "2i", 0.2597, 0.3571, 0.5812], ["O", "2i", 0.3, 0.8867, 0.589], ["O", "2i", 0.3777, 0.2346, 0.0656]], "relaxed_in": "r²SCAN", "starting_structure": "a measured one from the Crystallography Open Database"}, "values": {"host_band_gap_eV": 4.62, "stable_charges": [0, -1], "further_charges_may_be_stable": true, "transition_levels": [{"charges": "0/-1", "above_valence_band_eV": 0.95, "below_conduction_band_eV": 3.67}]}, "ground_state": {"method": "r²SCAN", "program": "our DFT code", "energy_above_hull_meV_per_atom": 0, "magnetic_order": "none"}, "notes_on_the_results": {"notes": ["VASP then ran HSE06 on two of the defect's structures and on the perfect cell, with the atoms held. Those are the states that were stable in r²SCAN or might become so, and the hybrid hasn't tested any other charge. The valence-band top is the perfect cell's highest level, moved by r²SCAN's step from its k-point to the true top, and the gap of 4.6 eV is HSE06's by our DFT code.", "As the Fermi level rises through the gap, the defect's charge goes from 0 to −1. (0/−1) lies 0.95 eV above the valence-band top and 3.67 eV below the conduction-band bottom. No positive state was found to be stable in the gap (but no starting structure put a second hole into the first one's distortion).", "Counting from the valence-band top, the study from r²SCAN's energies, in the same gap, has (0/−1) at 1.41 eV. That study's energy at a charge of 0 isn't plain r²SCAN's, whose self-interaction tends to spread a carrier. The trapped hole's energy is taken from its orbital, as calculated in the same structure without that carrier.", "At a charge of −1, it has 5 O at 1.99 to 2.55 Å, where Ca had 7 O at 2.29 to 2.52 Å, and lies 0.6 Å off the site. At a charge of 0, with one unpaired electron and 78% of the atoms' spin on one O, it has 4 O at 2.05 to 2.20 Å, where Ca had 7 O at 2.29 to 2.52 Å, and lies 0.6 Å off the site.", "With self-interaction taken out, the study in r²SCAN traps a hole 1.41 eV from the valence-band top, at a charge of 0. Methods can differ by half an eV or more on such a carrier, even on one structure.", "HSE06 often makes so wide a gap too narrow, by a few tenths of an eV or, in the widest, by over 2 eV, so levels may lie further from one edge or both than is given, and one just inside the true gap may be missed.", "Another form of this crystal is 2 meV per atom lower, so this one may be unstable to a distortion that this supercell can't hold."]}, "run_times": {"this_property": ["Our DFT code, r²SCAN single point (16 atoms, 60 k-points): 7 s on 4 vCPUs (AMD EPYC).", "Our DFT code, HSE06 single point with band energies (16 atoms, 36 k-points, bands at 1 k-point): 27 s on 16 vCPUs (AMD EPYC).", "Our DFT code, r²SCAN single point with band energies (16 atoms, 120 k-points, bands at 4 k-points): 8 s on 16 vCPUs (AMD EPYC).", "Our DFT code, r²SCAN DFPT Γ-point phonons, permittivity and Born charges with their ground state (16 atoms, 60 k-points, 60-point k-mesh for the density and further k-points of its own for the field's response): 38 s on 16 vCPUs (AMD EPYC).", "pydefect, finite-size charge corrections, 20 runs: 2 to 5 s each on 4 vCPUs (AMD EPYC), summing to 56 s.", "Its runs, timed or not, include those on the perfect crystal, and the semilocal search for the defect's structures."]}}